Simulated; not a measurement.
{"formula": "CaMg14CrO16", "space_group": "Pmmm", "property": "electric field gradients and quadrupole couplings", "method": {"name": "r²SCAN+U (U = 1 eV on Cr)", "program": "dft", "known_error": "In our tests on 74 crystals, none a known magnet or with a U, 83 quadrupole couplings lay typically 10% from the measured ones, but small ones can be far off, and in four salts with nearly degenerate d orbitals Fe's Mössbauer splittings were mostly 1.6 to 3 times too large."}, "notes": ["The gradients are for atoms at rest. Vzz is the tensor's principal value of largest size. A coupling is the size of eQVzz/h, for the isotope's tabulated quadrupole moment Q (Stone, IAEA, INDC(NDS)-0833, 2021). A site's number counts its element's sites in the structure's order.", "The gradients are those of the magnetic state, whose order, uneven filling of the orbitals or slight distortion can give a site a gradient or an asymmetry that the structure's symmetry forbids. Where it makes a site's atoms differ, the largest is given. An NQR line leaves out the hyperfine field of that order, which would split it.", "The remaining notes are on the crystal's structure and ground state.", "In our tests on oxides, the gap in r²SCAN with a U missed measured ones by 0.5 eV on average, and was about as often too wide as too narrow.", "r²SCAN+U can choose the wrong magnetic order, or give one to a crystal that really has none."], "caution": "Some of these results are doubtful; see the notes after them.", "values": {"sites": {"Ca": {"Vzz_1e21_V_per_m2": -4.38, "asymmetry": 0.08, "isotope": "43Ca", "quadrupole_coupling_size_MHz": 4.32, "highest_NQR_line_MHz": 0.926}, "Mg1": {"Vzz_1e21_V_per_m2": -1.32, "asymmetry": 0.36, "Vzz_axis": "along c (towards a neighbouring O)", "isotope": "25Mg", "quadrupole_coupling_size_MHz": 6.33, "highest_NQR_line_MHz": 1.85}, "Mg2": {"Vzz_1e21_V_per_m2": -1.54, "asymmetry": 0.18, "Vzz_axis": "along c (towards a neighbouring O)", "isotope": "25Mg", "quadrupole_coupling_size_MHz": 7.43, "highest_NQR_line_MHz": 2.21}, "Mg3": {"Vzz_1e21_V_per_m2": -0.35, "asymmetry": 0.35, "Vzz_axis": "along b (towards a neighbouring O)", "isotope": "25Mg", "quadrupole_coupling_size_MHz": 1.67, "highest_NQR_line_MHz": 0.488}, "Mg4": {"Vzz_1e21_V_per_m2": -0.4, "asymmetry": 0.93, "Vzz_axis": "along b (towards a neighbouring O)", "isotope": "25Mg", "quadrupole_coupling_size_MHz": 1.94, "highest_NQR_line_MHz": 0.519}, "Mg5": {"Vzz_1e21_V_per_m2": -0.26, "asymmetry": 0.55, "Vzz_axis": "along b (towards a neighbouring O)", "isotope": "25Mg", "quadrupole_coupling_size_MHz": 1.24, "highest_NQR_line_MHz": 0.353}, "Mg6": {"Vzz_1e21_V_per_m2": -0.29, "asymmetry": 0.86, "Vzz_axis": "along b (towards a neighbouring O)", "isotope": "25Mg", "quadrupole_coupling_size_MHz": 1.38, "highest_NQR_line_MHz": 0.373}, "Mg7": {"Vzz_1e21_V_per_m2": -0.41, "asymmetry": 0.45, "Vzz_axis": "towards a neighbouring O", "isotope": "25Mg", "quadrupole_coupling_size_MHz": 1.99, "highest_NQR_line_MHz": 0.576}, "Cr": {"Vzz_1e21_V_per_m2": 5.39, "asymmetry": 0.83, "isotope": "53Cr", "quadrupole_coupling_size_MHz": 19.6, "highest_NQR_line_MHz": 10.8}, "O1": {"Vzz_1e21_V_per_m2": -6.03, "asymmetry": 0.02, "isotope": "17O", "quadrupole_coupling_size_MHz": 3.73, "highest_NQR_line_MHz": 1.12}, "O2": {"Vzz_1e21_V_per_m2": 0.57, "asymmetry": 0.77, "isotope": "17O", "quadrupole_coupling_size_MHz": 0.35, "highest_NQR_line_MHz": 0.096}, "O3": {"Vzz_1e21_V_per_m2": 2.26, "asymmetry": 0.56, "isotope": "17O", "quadrupole_coupling_size_MHz": 1.4, "highest_NQR_line_MHz": 0.398}, "O4": {"Vzz_1e21_V_per_m2": 0.6, "asymmetry": 0.94, "isotope": "17O", "quadrupole_coupling_size_MHz": 0.371, "highest_NQR_line_MHz": 0.099}, "O5": {"Vzz_1e21_V_per_m2": -0.77, "asymmetry": 0.88, "isotope": "17O", "quadrupole_coupling_size_MHz": 0.479, "highest_NQR_line_MHz": 0.129}, "O6": {"Vzz_1e21_V_per_m2": 0.8, "asymmetry": 0.82, "isotope": "17O", "quadrupole_coupling_size_MHz": 0.496, "highest_NQR_line_MHz": 0.135}, "O7": {"Vzz_1e21_V_per_m2": -2.42, "asymmetry": 0.11, "isotope": "17O", "quadrupole_coupling_size_MHz": 1.5, "highest_NQR_line_MHz": 0.448}, "O8": {"Vzz_1e21_V_per_m2": -0.53, "asymmetry": 0.94, "isotope": "17O", "quadrupole_coupling_size_MHz": 0.326, "highest_NQR_line_MHz": 0.087}, "O9": {"Vzz_1e21_V_per_m2": -0.22, "asymmetry": 0.59, "isotope": "17O", "quadrupole_coupling_size_MHz": 0.138, "highest_NQR_line_MHz": 0.039}}}, "structure": {"cell": {"a": 4.276, "b": 8.463, "c": 8.597}, "sites": [["Ca", "1a", 0, 0, 0], ["Mg", "1c", 0, 0, 0.5], ["Mg", "1g", 0, 0.5, 0.5], ["Mg", "2o", 0.5, 0.2553, 0], ["Mg", "2p", 0.5, 0.2507, 0.5], ["Mg", "2s", 0.5, 0, 0.2564], ["Mg", "2t", 0.5, 0.5, 0.2537], ["Mg", "4u", 0, 0.2538, 0.256], ["Cr", "1e", 0, 0.5, 0], ["O", "1b", 0.5, 0, 0], ["O", "1d", 0.5, 0, 0.5], ["O", "1f", 0.5, 0.5, 0], ["O", "1h", 0.5, 0.5, 0.5], ["O", "2m", 0, 0.2631, 0], ["O", "2n", 0, 0.2497, 0.5], ["O", "2q", 0, 0, 0.2632], ["O", "2r", 0, 0.5, 0.2652], ["O", "4v", 0.5, 0.2501, 0.2494]], "relaxed_in": "r²SCAN+U (U = 1 eV on Cr)", "starting_structure": "a calculated one from the Materials Project"}, "ground_state": {"method": "r²SCAN+U", "program": "dft", "energy_above_hull_meV_per_atom": 70, "magnetic_order": "ferromagnetic", "kind_of_order_is_decided_in_this_method": false}, "notes_on_the_results": {"notes": ["Where the asymmetry is near 1, Vzz's sign and axis say little.", "The remaining notes are on the crystal's structure and ground state.", "The lowest calculated mixture of competing phases rests on the fitted energy of Cr, with which that metal's compounds are usually off by 0.1 eV for each of its atoms, and seldom by over 0.3. Alloys and other metal-rich compounds of Cr are left out in r²SCAN+U, and one of them might lower the mixture.", "The magnetic order is undecided, since the lowest states are too close to rank with confidence.", "The gap depends on the order: in r²SCAN+U and on the same k-points, another state, with opposed spins and no net moment, has a gap that is 0.12 eV wider.", "The electrons with a U may settle in several states, and this is the lowest that a search found in this cell."]}, "run_times": {"this_property": ["r²SCAN+U single point with electric field gradients (32 atoms, 160 k-points, spin-polarised): 39 s on 16 vCPUs (AMD EPYC)."]}}